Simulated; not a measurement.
{"formula": "BaSrNb5O9", "space_group": "P4/mmm", "property": "random alloy", "of": {"alloy": "(Ba1-xSrx)2Nb5O9", "x": 0.5}, "method": {"name": "r²SCAN on a special quasirandom cell of 128 atoms, at 0 K and without the entropy of mixing", "program": "The DFT code, and icet 4.0 for the arrangement", "known_error": "We have no test on such alloys, and in our tests on eight alloys of two metals, the mixing energy missed the measured or fitted one by 17 meV per atom on average, and by 48 in Cu–Au."}, "notes": ["In our tests two codes' mixing energies differed by up to 1.3 meV per atom, which here would be 0.04 eV in the interaction parameter.", "Neither end member was found to have moments, and the cell was calculated without spin.", "The distances are means over each shared site's 12 nearest atoms.", "The formation energy is relative to bcc Ba, fcc Sr (ferromagnetic in r²SCAN, unlike the real metal; the moments lower that metal by about 8 meV per Sr atom), bcc Nb and O₂ molecules."], "structure": {"cell": {"a": 4.164, "c": 12.145}, "sites": [[{"Ba": 0.5, "Sr": 0.5}, "2g", 0, 0, 0.169], ["Nb", "1c", 0.5, 0.5, 0], ["Nb", "2e", 0, 0.5, 0.5], ["Nb", "2h", 0.5, 0.5, 0.3362], ["O", "1b", 0, 0, 0.5], ["O", "2f", 0, 0.5, 0], ["O", "2h", 0.5, 0.5, 0.161], ["O", "4i", 0, 0.5, 0.325]], "relaxed_in": "r²SCAN", "starting_structure": "one between the relaxed Ba2Nb5O9 and Sr2Nb5O9, both begun in the structure of Ba2Nb5O9, which is a measured one from the Crystallography Open Database"}, "values": {"mixing_energy_meV_per_atom": 0.8, "interaction_parameter_eV_per_shared_site": 0.027, "formation_energy_eV_per_atom": -2.803, "density_g_per_cm3": 6.57, "volume_Å3_per_atom": 13.16, "volume_above_vegards_law_percent": 0.0, "mean_nearest_neighbour_distances_Å": {"Ba–O": 2.91, "Sr–O": 2.88}}, "ground_state": {"method": "r²SCAN", "program": "dft", "energy_above_hull_meV_per_atom": 12}, "notes_on_the_results": {"notes": ["Among measured and predicted phases the hull is of SrNb2O4 (Pbcm), Ba2Nb5O9 (P4/mmm) and BaNb4O6 (P4/mmm), and lies 11 meV per atom below the end members in this structure, from which the mixing energy is taken.", "The mixing energy takes the end members on the cell's own k-points, and would be 0.7 meV per atom with them on their usual meshes. In our tests on small cells of metals, the k-points left errors of up to 4 meV per atom in the mixing energy.", "The structure is the supercell's average, in Ba2Nb5O9's symmetry, and the atoms lie up to 0.07 Å from its sites. A learned potential took the relaxation's first steps, and DFT finished it."]}, "run_times": {"this_property": ["r²SCAN single point, 12 runs: from 7 s (16 atoms, 100 k-points, spin-polarised, light settings) to 93 s (32 atoms, 75 k-points, spin-polarised, light settings) on 4 vCPUs, summing to 3.9 min.", "r²SCAN relaxation (16 atoms, 243 k-points, 5 steps): 34 s on 4 vCPUs (Intel Xeon Platinum 8488C).", "r²SCAN single point with band energies (16 atoms, 196 k-points, bands at 121 k-points): 21 s on 4 vCPUs (Intel Xeon 6975P-C).", "The learned potential PET-MAD, first guess at the structure, which DFT may not use (16 atoms): 15 s on 4 vCPUs (AMD EPYC).", "r²SCAN single point, 12 runs (16 atoms): from 5 s (100 k-points, light settings) to 68 s (512 k-points) on 4 vCPUs, summing to 4.5 min.", "r²SCAN single point, 2 runs: 10 s (32 atoms, 75 k-points, spin-polarised, light settings) and 5.7 min (128 atoms, 64 k-points) on 16 vCPUs (AMD EPYC).", "r²SCAN relaxation, 2 runs (5 steps): 10 s (16 atoms, 243 k-points) and 14 min (128 atoms, 36 k-points) on 16 vCPUs (Intel Xeon).", "r²SCAN single point with band energies (16 atoms, 256 k-points, bands at 121 k-points): 9 s on 16 vCPUs (AMD EPYC).", "The learned potential PET-MAD, relaxations of the shaken end members, with the choice of their supercell (128 atoms): 54 s on 4 vCPUs (Intel Xeon).", "icet and the learned potential PET-MAD, search for a special quasirandom structure, and its relaxation to start DFT from (128 atoms): 65 s on 4 vCPUs (AMD EPYC).", "Together these used 6.2 vCPU-hours.", "Its runs, timed or not, include those on its pure end members."]}}